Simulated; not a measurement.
{"formula": "TiCoSi", "space_group": "P2_1/m", "property": "Bader charges", "method": {"name": "r²SCAN, with Bader's analysis of the density", "program": "our DFT code", "known_error": "In our tests on over 100 crystals, our DFT code's and VASP's mean charges of an element differed by 0.01 e in the median, and by about 0.3 e at most, in perchlorates, where our DFT code's match a calculation with all the electrons."}, "notes": ["Sites are numbered by element in the order of the structure's list, and are given only where an element's atoms differ by 0.05 e or more.", "A Bader charge is not an oxidation state: in a salt it's usually smaller, and in an alloy it also counts how the atoms share the space.", "Our own script averages the atoms' charges, and gives any maximum of the density on a bond between two like atoms of a non-metal or metalloid to those atoms.", "Electrons between the atoms, as in an electride, count as an atom's unless the density has a maximum there.", "The remaining notes are on the crystal's structure and ground state.", "r²SCAN puts the magnetic metals Cr, Fe and Co too low in energy beside many of their compounds, so one that has been made can seem unstable, most of all where that element is among its competing phases.", "r²SCAN can give a metal moments that are too large, or that the real one lacks, and can choose the wrong order."], "caution": "The crystal's structure or ground state is in some doubt; see the notes after the results.", "structure": {"cell": {"a": 6.031, "b": 3.723, "c": 10.317, "beta": 90.84}, "sites": [["Ti", "2e", -0.0028, 0.25, 0.3034], ["Ti", "2e", 0.5035, 0.25, 0.3627], ["Ti", "2e", 0.6732, 0.25, 0.0718], ["Co", "2e", 0.019, 0.25, 0.9107], ["Co", "2e", 0.1518, 0.25, 0.5408], ["Co", "2e", 0.6521, 0.25, 0.7898], ["Si", "2e", 0.228, 0.25, 0.0977], ["Si", "2e", 0.2797, 0.25, 0.7533], ["Si", "2e", 0.7748, 0.25, 0.5734]], "relaxed_in": "r²SCAN", "starting_structure": "a calculated one from the Alexandria database"}, "values": {"mean_charges_e": {"Ti": 1.42, "Co": -0.75, "Si": -0.66}, "charges_of_unlike_sites_e": {"Co1": -0.64, "Co2": -0.83, "Co3": -0.79, "Si1": -0.58, "Si2": -0.84, "Si3": -0.57}, "mean_basin_volumes_Å3": {"Ti": 9.8, "Co": 13.4, "Si": 15.4}}, "ground_state": {"method": "r²SCAN", "program": "our DFT code", "energy_above_hull_meV_per_atom": 18, "magnetic_order": "ferrimagnetic", "kind_of_order_is_decided_in_this_method": false}, "notes_on_the_results": {"notes": ["The remaining notes are on the crystal's structure and ground state.", "The crystal lies 18 meV per atom above another structure of this formula, one from the Materials Project in space group Pnma.", "The magnetic order is undecided, since the lowest states are too close to rank with confidence."]}, "run_times": {"this_property": ["Our DFT code, r²SCAN single point with Bader charges (18 atoms, 384 k-points, spin-polarised): 3.8 min on 16 vCPUs (Intel Xeon)."]}}